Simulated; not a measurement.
{"material": "Nb₃Ir on c-BN(110)", "family": "contacts to nitride semiconductors", "design": {"semiconductor": "c-BN", "face": "(110)", "contact": "Nb3Ir"}, "name": "Nb₃Ir on c-BN(110)", "semiconductor": "c-BN", "semiconductor_face": "(110)", "contact": "Nb3Ir", "contact_structure": "relaxed from COD 4124664", "contact_space_group": "Pm-3n", "spin": "none, so any magnetic order is left out", "terminating_element": null, "segregated_element": null, "method": "Periodic cells of alternating semiconductor and contact, each with two interfaces and its own orientation of the contact, which takes the strain. The learned potential PET-MAD chose each cell's endings and arrangement. Our DFT code then relaxed all but the semiconductor's middle in r²SCAN (PAW, 480 eV). A barrier joins r²SCAN's Fermi level to the bulk's HSE06 band edges through the electrostatic potential in that middle, with spin–orbit coupling in the valence edge. It and the interface energy are means of the cell's two interfaces. The interface energy is against the bulk semiconductor and the strained contact, whose strain energy is the learned potential's, at the chemical potentials given, which are in the middle of any range that is left free, and against the pure element for any added atoms. That with no reservoir has each cell at the potentials that favour it least, of those that the two crystals allow. A relaxation has settled once its forces are under 0.12 eV/Å and the next step promises under 0.03 eV, or once they are under 0.35 eV/Å and two steps have gained under 0.03 eV.", "check_against_measurements": {"summary": "This method failed its comparison with measurements on such contacts. Against published electron barriers of 13 contacts on GaN and AlN, it was 1.16 eV off (root mean square), though studies of n-type and p-type layers differ by more than that among themselves. Within one study, the difference between two contacts was 1.00 eV off, which is worse than the 0.42 eV of predicting none. AlGaN₂, BN, most compounds and interface energies are unchecked. That comparison came before the search was made to favour stoichiometric faces, and a rerun of most of its cases was still worse than predicting none. The calculated gaps of GaN and AlN are 3.15 and 5.61 eV, against a measured 3.43 (Liu et al., MRS Proceedings) and 6.02 (Physical Review B 82, 075208, 2010). So these values are this method's, and aren't known to be a real contact's.", "properties": {}}, "notes": ["with one cell, the barrier is that of the arrangement found, and another search could give a different one", "every interface is clean and at 0 K; the search lets the outer 3 to 4 Å of each crystal mix, which for a reactive metal can take up most or all of the contact, as that may be only 11 Å thick", "the search is short and can miss the lowest arrangement, and the barriers have no image lowering or band bending", "the k-mesh is shifted to leave out the zone's centre, so states at a band's very edge aren't sampled; a negative barrier means that the Fermi level lies in the band, and its size is rough", "VASP supplied the band edges' small steps from the k-mesh to the true extrema, and the spin–orbit shift", "in choosing the cells, any more or less N than a stoichiometric face has was priced at whichever end of the semiconductor's range of chemical potentials favours it least"], "electron_barrier_eV": 2.84, "hole_barrier_eV": 2.95, "hse06_band_gap_eV": 5.78, "interface_energy_J_per_m2": 3.93, "interface_energy_with_no_reservoir_J_per_m2": 4.07, "values_are": "means over the cells", "cells_without_a_result": 0, "barrier_standard_error_eV": 0.27, "barrier_standard_error_is": "from the 0.27 eV by which such a contact's cells usually scatter", "chemical_potentials_against_the_elements_eV": {"B": -1.32, "N": -1.32, "Nb": -0.33, "Ir": -0.98}, "cells": [{"contact_face": "(110)", "contact_strains_percent": [-0.8, -0.8], "area_angstrom2": 36.9, "formula": "B60Ir6N60Nb20", "electron_barrier_eV": 2.84, "hole_barrier_eV": 2.95, "interface_energy_J_per_m2": 3.93, "k_mesh": [6, 4, 1], "largest_force_eV_per_angstrom": 0.344, "relaxation_settled": true, "thickest_mixed_layer_angstrom": 0.0, "contact_atoms": 26, "contact_atoms_over_3.6_angstrom_from_the_semiconductors": 14, "structure_from_the_learned_potential": {"lattice_angstrom": [[5.11, 0.0, 0.0], [0.0, 7.227, 0.0], [-0.01, -0.003, 31.651]], "species": ["Nb", "Nb", "Ir", "Ir", "Nb", "Nb", "Nb", "Nb", "N", "N", "N", "N", "B", "B", "B", "B", "N", "B", "B", "N", "B", "B", "N", "N", "B", "N", "N", "N", "N", "B", "B", "B", "B", "N", "B", "B", "B", "N", "N", "N", "N", "N", "B", "B", "N", "N", "B", "B", "N", "N", "N", "N", "B", "B", "B", "B", "N", "N", "N", "N", "B", "B", "B", "B", "N", "N", "N", "N", "B", "B", "B", "B", "N", "N", "N", "N", "B", "B", "B", "B", "N", "N", "N", "N", "B", "B", "B", "B", "N", "N", "N", "N", "B", "B", "B", "B", "N", "B", "B", "N", "N", "B", "B", "N", "B", "B", "B", "N", "N", "N", "N", "B", "N", "N", "B", "B", "N", "B", "B", "N", "B", "B", "B", "B", "N", "N", "N", "N", "Nb", "Nb", "Nb", "Nb", "Ir", "Ir", "Nb", "Nb", "Nb", "Nb", "Nb", "Nb", "Ir", "Ir", "Nb", "Nb", "Nb", "Nb"], "cartesian_positions_angstrom": [[3.844, 3.62, -13.741], [1.291, 5.56, -13.7], [3.84, 6.43, -12.939], [1.285, 2.679, -12.906], [3.848, 1.91, -11.638], [1.288, 0.08, -11.602], [2.548, 4.534, -11.234], [0.011, 4.547, -11.239], [2.574, 2.702, -9.62], [5.096, 2.702, -9.62], [2.528, 6.268, -9.596], [0.022, 6.268, -9.598], [1.28, 1.901, -9.566], [3.832, 5.489, -9.48], [1.275, 5.45, -9.439], [3.835, 1.896, -9.394], [1.274, 0.896, -8.358], [2.544, -0.005, -8.336], [0.007, -0.006, -8.338], [3.83, 0.873, -8.301], [2.57, 3.612, -8.278], [5.106, 3.614, -8.282], [3.839, 4.512, -8.255], [1.281, 4.487, -8.25], [1.282, 1.795, -7.028], [2.559, 2.687, -7.028], [2.555, 6.319, -7.032], [5.112, 2.691, -7.03], [0.005, 6.322, -7.029], [3.836, 1.794, -6.992], [3.836, 5.425, -6.991], [1.28, 5.419, -6.987], [5.109, -0.001, -5.738], [1.277, 0.904, -5.761], [0.003, 3.61, -5.731], [2.557, 0.0, -5.744], [2.557, 3.611, -5.736], [3.833, 0.905, -5.745], [3.834, 4.515, -5.744], [1.279, 4.519, -5.739], [-0.0, 2.707, -4.468], [5.109, 6.322, -4.468], [1.279, 1.805, -4.465], [3.833, 5.42, -4.465], [2.555, 6.325, -4.472], [2.554, 2.711, -4.471], [3.832, 1.807, -4.46], [1.278, 5.422, -4.458], [3.832, 4.517, -3.194], [3.832, 0.903, -3.194], [1.278, 4.517, -3.194], [1.278, 0.903, -3.194], [0.0, 0.0, -3.194], [0.0, 3.613, -3.194], [2.555, 0.0, -3.194], [2.555, 3.613, -3.194], [0.0, 6.323, -1.916], [0.0, 2.71, -1.916], [2.555, 6.323, -1.916], [2.555, 2.71, -1.916], [1.278, 1.807, -1.916], [1.278, 5.42, -1.916], [3.832, 1.807, -1.916], [3.832, 5.42, -1.916], [1.278, 0.903, -0.639], [1.278, 4.517, -0.639], [3.832, 0.903, -0.639], [3.832, 4.517, -0.639], [2.555, 3.613, -0.639], [2.555, 7.227, -0.639], [5.11, 3.613, -0.639], [5.11, 7.227, -0.639], [2.555, 2.71, 0.639], [2.555, 6.323, 0.639], [0.0, 2.71, 0.639], [0.0, 6.323, 0.639], [3.832, 5.42, 0.639], [3.832, 1.807, 0.639], [1.278, 5.42, 0.639], [1.278, 1.807, 0.639], [3.832, 4.517, 1.916], [3.832, 0.903, 1.916], [1.278, 4.517, 1.916], [1.278, 0.903, 1.916], [0.0, 0.0, 1.916], [0.0, 3.613, 1.916], [2.555, 0.0, 1.916], [2.555, 3.613, 1.916], [0.0, 6.323, 3.194], [0.0, 2.71, 3.194], [2.555, 6.323, 3.194], [2.555, 2.71, 3.194], [1.278, 1.807, 3.194], [1.278, 5.42, 3.194], [3.832, 1.807, 3.194], [3.832, 5.42, 3.194], [3.832, 0.905, 4.458], [5.108, 0.001, 4.46], [2.558, 0.002, 4.46], [1.276, 0.902, 4.463], [1.274, 4.515, 4.466], [2.555, 3.616, 4.466], [-0.003, 3.613, 4.469], [3.831, 4.516, 4.473], [3.831, 1.806, 5.714], [1.286, 5.4, 5.723], [1.273, 1.814, 5.722], [2.556, 2.719, 5.756], [0.012, 6.303, 5.751], [2.555, 6.307, 5.752], [5.102, 2.717, 5.756], [3.836, 5.409, 5.746], [3.834, 0.86, 6.973], [1.28, 0.894, 6.991], [2.548, -0.006, 7.007], [0.012, -0.005, 7.006], [1.28, 4.487, 7.044], [2.565, 3.604, 7.066], [5.103, 3.604, 7.063], [3.832, 4.506, 7.082], [1.28, 5.51, 8.135], [3.831, 1.827, 8.161], [1.275, 1.872, 8.212], [3.836, 5.511, 8.302], [2.578, 2.649, 8.32], [5.082, 2.65, 8.321], [2.542, 6.315, 8.345], [0.018, 6.318, 8.345], [5.102, 0.928, 9.965], [2.566, 0.926, 9.964], [3.834, 3.699, 10.334], [1.278, 5.522, 10.367], [3.832, 6.287, 11.632], [1.274, 2.82, 11.659], [3.833, 1.941, 12.43], [1.28, 0.002, 12.475], [0.001, 4.564, 13.292], [2.557, 4.56, 13.293], [3.833, 0.066, 14.263], [1.278, 1.858, 14.293], [1.278, 6.374, 15.185], [3.832, 2.758, 15.189], [3.832, 5.47, 16.086], [1.278, 3.679, 16.119], [0.001, 0.949, 17.089], [2.555, 0.95, 17.091]]}, "structure_relaxed_in_r2scan": {"lattice_angstrom": [[5.11, 0.0, 0.0], [0.0, 7.227, 0.0], [-0.003, -0.006, 31.612]], "species": ["Nb", "Nb", "Ir", "Ir", "Nb", "Nb", "Nb", "Nb", "N", "N", "N", "N", "B", "B", "B", "B", "N", "B", "B", "N", "B", "B", "N", "N", "B", "N", "N", "N", "N", "B", "B", "B", "B", "N", "B", "B", "B", "N", "N", "N", "N", "N", "B", "B", "N", "N", "B", "B", "N", "N", "N", "N", "B", "B", "B", "B", "N", "N", "N", "N", "B", "B", "B", "B", "N", "N", "N", "N", "B", "B", "B", "B", "N", "N", "N", "N", "B", "B", "B", "B", "N", "N", "N", "N", "B", "B", "B", "B", "N", "N", "N", "N", "B", "B", "B", "B", "N", "B", "B", "N", "N", "B", "B", "N", "B", "B", "B", "N", "N", "N", "N", "B", "N", "N", "B", "B", "N", "B", "B", "N", "B", "B", "B", "B", "N", "N", "N", "N", "Nb", "Nb", "Nb", "Nb", "Ir", "Ir", "Nb", "Nb", "Nb", "Nb", "Nb", "Nb", "Ir", "Ir", "Nb", "Nb", "Nb", "Nb"], "cartesian_positions_angstrom": [[3.836, 3.587, -13.737], [1.281, 5.529, -13.69], [3.832, 6.369, -12.907], [1.279, 2.687, -12.894], [3.838, 1.902, -11.647], [1.28, 0.069, -11.63], [2.544, 4.503, -11.215], [0.011, 4.51, -11.217], [2.56, 2.725, -9.625], [5.102, 2.729, -9.622], [2.528, 6.266, -9.621], [0.029, 6.267, -9.618], [1.275, 1.863, -9.65], [3.833, 5.513, -9.486], [1.279, 5.453, -9.442], [3.832, 1.92, -9.419], [1.283, 0.908, -8.351], [2.547, 0.007, -8.351], [0.016, 0.009, -8.348], [3.836, 0.89, -8.331], [2.556, 3.626, -8.307], [5.106, 3.63, -8.303], [3.829, 4.526, -8.284], [1.278, 4.499, -8.257], [1.273, 1.807, -7.039], [2.555, 2.706, -7.038], [2.553, 6.331, -7.038], [5.101, 2.705, -7.038], [0.002, 6.332, -7.036], [3.829, 1.803, -7.021], [3.833, 5.429, -7.013], [1.277, 5.422, -7.001], [5.113, 0.004, -5.76], [1.277, 0.903, -5.755], [-0.0, 3.612, -5.752], [2.552, 0.003, -5.759], [2.55, 3.611, -5.748], [3.832, 0.905, -5.753], [3.83, 4.514, -5.742], [1.275, 4.514, -5.737], [-0.001, 2.71, -4.477], [5.111, 6.327, -4.478], [1.276, 1.805, -4.474], [3.832, 5.419, -4.467], [2.553, 6.326, -4.476], [2.554, 2.707, -4.474], [3.832, 1.805, -4.468], [1.277, 5.417, -4.467], [3.832, 4.517, -3.194], [3.832, 0.903, -3.194], [1.278, 4.517, -3.194], [1.278, 0.903, -3.194], [0.0, 0.0, -3.194], [0.0, 3.613, -3.194], [2.555, 0.0, -3.194], [2.555, 3.613, -3.194], [0.0, 6.323, -1.916], [0.0, 2.71, -1.916], [2.555, 6.323, -1.916], [2.555, 2.71, -1.916], [1.278, 1.807, -1.916], [1.278, 5.42, -1.916], [3.832, 1.807, -1.916], [3.832, 5.42, -1.916], [1.278, 0.903, -0.639], [1.278, 4.517, -0.639], [3.832, 0.903, -0.639], [3.832, 4.517, -0.639], [2.555, 3.613, -0.639], [2.555, 7.227, -0.639], [5.11, 3.613, -0.639], [5.11, 7.227, -0.639], [2.555, 2.71, 0.639], [2.555, 6.323, 0.639], [0.0, 2.71, 0.639], [0.0, 6.323, 0.639], [3.832, 5.42, 0.639], [3.832, 1.807, 0.639], [1.278, 5.42, 0.639], [1.278, 1.807, 0.639], [3.832, 4.517, 1.916], [3.832, 0.903, 1.916], [1.278, 4.517, 1.916], [1.278, 0.903, 1.916], [0.0, 0.0, 1.916], [0.0, 3.613, 1.916], [2.555, 0.0, 1.916], [2.555, 3.613, 1.916], [0.0, 6.323, 3.194], [0.0, 2.71, 3.194], [2.555, 6.323, 3.194], [2.555, 2.71, 3.194], [1.278, 1.807, 3.194], [1.278, 5.42, 3.194], [3.832, 1.807, 3.194], [3.832, 5.42, 3.194], [3.831, 0.907, 4.464], [5.108, 0.001, 4.465], [2.554, -0.0, 4.467], [1.276, 0.905, 4.466], [1.284, 4.519, 4.478], [2.56, 3.614, 4.473], [0.003, 3.619, 4.47], [3.835, 4.518, 4.483], [3.838, 1.81, 5.725], [1.274, 5.421, 5.742], [1.281, 1.816, 5.733], [2.562, 2.709, 5.748], [-0.003, 6.321, 5.753], [2.553, 6.319, 5.755], [5.111, 2.714, 5.746], [3.831, 5.417, 5.768], [3.836, 0.889, 6.973], [1.28, 0.916, 7.001], [2.556, 0.019, 7.025], [0.006, 0.017, 7.024], [1.276, 4.496, 7.042], [2.573, 3.617, 7.066], [5.094, 3.615, 7.067], [3.835, 4.522, 7.072], [1.277, 5.527, 8.132], [3.834, 1.842, 8.161], [1.28, 1.901, 8.204], [3.831, 5.481, 8.368], [2.584, 2.653, 8.34], [5.084, 2.652, 8.341], [2.543, 6.343, 8.342], [0.01, 6.341, 8.342], [5.1, 0.893, 9.934], [2.567, 0.894, 9.935], [3.833, 3.684, 10.348], [1.277, 5.516, 10.364], [3.833, 6.297, 11.608], [1.277, 2.749, 11.627], [3.832, 1.913, 12.409], [1.278, -0.03, 12.455], [0.003, 4.555, 13.3], [2.552, 4.555, 13.3], [3.832, 0.061, 14.258], [1.277, 1.847, 14.271], [1.277, 6.367, 15.17], [3.832, 2.753, 15.16], [3.833, 5.458, 16.056], [1.277, 3.675, 16.068], [-0.004, 0.94, 17.028], [2.557, 0.941, 17.028]]}}], "notes_on_the_results": {"notes": ["the search could add or remove atoms at the chemical potentials given, as if from a reservoir, and the interface energy includes what that gained; had the two crystals been their only source, with pure elements left over, the same cells would give 4.07 J/m², or less if those elements reacted in turn"]}, "run_times": ["structure search with the learned potential PET-MAD (146 atoms): 904 s on 16 vCPUs (AMD EPYC).", "r²SCAN relaxation in our DFT code (146 atoms): 111 s on 16 vCPUs (AMD EPYC).", "r²SCAN single point in our DFT code (146 atoms): 403 s on 16 vCPUs (AMD EPYC)."]}